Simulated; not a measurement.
{"formula": "AgInMoO5", "space_group": "C2/c", "property": "spin–orbit splittings at the band edges", "method": {"name": "r²SCAN with spin–orbit coupling", "program": "dft", "known_error": "In our tests on 11 semiconductors with no atom heavier than tellurium, r²SCAN's split-off energies were typically 5% under the measured ones (in Carrier and Wei, arXiv:cond-mat/0403409), while its gaps are usually too narrow, and its spin splittings have had only one test against measurement (Sakano et al., arXiv:1205.3005)."}, "notes": ["The bands, and so the gap, were made self-consistent with spin–orbit coupling, with no atom moved.", "The crystal has an inversion, which with time reversal keeps every level twofold, so no band's spins are split.", "Coordinates of k are in the reciprocal axes of the conventional cell.", "The remaining notes are on the crystal's structure and ground state.", "r²SCAN puts Cu's and Ag's filled d levels too high, so such a compound's gap is typically 0.8 to 1.5 eV too narrow, and can close."], "caution": "The crystal's structure or ground state is in some doubt; see the notes after the results.", "values": {"r²SCAN_gap_without_the_coupling_eV": 1.97, "r²SCAN_gap_with_the_coupling_eV": 1.94, "valence_top_at": "zone-boundary point k = (0.5, 0.5, −0.5)", "conduction_bottom_at": "zone-boundary point k = (0, 1, 0)", "valence_spin_splitting_meV": 0, "valence_spin_splitting_coefficient_α_eV_Å": 0, "conduction_spin_splitting_meV": 0, "conduction_spin_splitting_coefficient_α_eV_Å": 0}, "structure": {"cell": {"a": 7.357, "b": 9.338, "c": 7.461, "beta": 111.31}, "sites": [["Ag", "4e", 0, 0.3188, 0.25], ["In", "4a", 0, 0, 0], ["Mo", "4e", 0, 0.665, 0.25], ["O", "4e", 0, 0.0813, 0.25], ["O", "8f", 0.1025, 0.2207, 0.6234], ["O", "8f", 0.1816, 0.4436, 0.9167]], "relaxed_in": "r²SCAN", "starting_structure": "a calculated one from the Alexandria database"}, "ground_state": {"method": "r²SCAN", "program": "dft", "energy_above_hull_meV_per_atom": 79, "magnetic_order": "none"}, "notes_on_the_results": {"notes": ["Without the coupling, neither edge is a threefold level that lies clear of the other bands, so no split-off energy is given.", "The remaining notes are on the crystal's structure and ground state.", "The crystal's relaxation moved far from the starting structure."]}, "run_times": {"this_property": ["r²SCAN+SOC single point with band energies (16 atoms, 45 k-points, with a search for the band edges over many further k-points): 22 s on 16 vCPUs (AMD EPYC)."]}}